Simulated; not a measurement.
{"film": "amorphous In–Zn oxide (In:Zn = 2:1)", "defect": "one added H", "method": "Plane-wave PAW DFT in VASP 6.6.1, with the potentials In_d, Ga_d_GW, Zn, O and H, at 450 eV, in a periodic amorphous cell of about 72 metal atoms, made self-consistent at the one k-point (¼, ¼, ¼). Each run begins with a rough one in PBEsol, which in a charged cell gives a BRMIX warning, as it starts from neutral atoms. Every run is a single point at a structure that r²SCAN relaxed in our DFT code, in a cell that a learned potential had quenched. A defect's structure is a minimum from a search about one site. It needn't be the lowest there, nor its charge the stable one. The cell has one defect for about 100 O, and a uniform background cancels any charge. Its O are matched to the perfect film's by the least movement, which also names any vacant site, and a distance from the defect is from the nearest of that site and its H. r²SCAN and LAK are meta-GGAs, and HSE06 is a screened hybrid. A shift is a core electron's binding energy, as XPS sees it, less its element's mean in the perfect cell. An initial-state shift has no hole, and is that of the depth of r²SCAN's 1s level, for the metals too. A shift with the hole comes from the cost in total energy of taking an electron from one atom's O 1s, In 3d, Ga 2p or Zn 2p shell and out of the cell, while the valence electrons relax, without spin, and the atoms and the other core electrons are held. That cost less the 1s level's depth is set against its mean over eight O, or two atoms of that metal, drawn at random from the perfect cell, and the difference is added to the initial-state shift. A defect's cell is aligned with the perfect one on the levels of the half of the atoms that lie furthest from the defect. The atoms described are any hydroxyl's O, the nearest metal to any H on metal and, where electrons are trapped, the nearby metal or pair of metals whose spheres gain most s electrons in r²SCAN. Beside an H, those must also match the metals that hold the electrons in our DFT code. If that leaves no O or no metal, the most changed one is added, which is that within 4 Å whose 1s level the defect moves most, up or down. In, Ga and Zn count as bonded to O within 2.65, 2.35 and 2.5 Å, and to H within 2.45, 2.2 and 2.25, and H to O within 1.3.", "film's_making": "The film is modelled by 8 cubic, periodic and stoichiometric cells of 168 atoms, with no surface and no hydrogen of their own. A learned potential cooled each from a melt, at 30 K/ps from 1,900 to 700 K, at no pressure. Most compositions were cooled more slowly, but those like this one then tend to crystallise. r²SCAN relaxed the cells to zero pressure, though a cube keeps a shear stress of about 1 GPa, and aged them: it put a vacancy (neutral, and +2) or a proton at each O, or a hydride beside each metal atom, relaxed, undid that and relaxed again, and kept any form that was over 0.04 eV lower with no O–O or metal–metal bond. A wider search can still find lower ones. A sputtered or ALD film isn't made so, and its structure may differ.", "known_errors": "An initial-state shift can have the wrong sign beside a defect: in our first 450 or so defects, r²SCAN's hole added 0.4 to 1.0 eV at a hydroxyl, and took 0.3 to 1.0 eV from a metal with trapped electrons, 0.2 ± 0.1 from a hydride's metal and 0.1 ± 0.2 from an O beside a vacancy. Beside a charged defect that was alone, with no free carriers, the shifts would be roughly 0.2 eV higher for each positive charge and lower for each negative one, which can be 100% of them, and that isn't added. The few drawn atoms leave the zero of the shifts with a hole unsure by about 0.04 eV, or 8% of a shift of 0.5 eV. In five defects' cells, a cutoff of 600 eV or four k-points moved r²SCAN's shifts by at most 0.01 eV, or 2% of their mean size. Between gases, such shifts were within about 5% of those of PySCF with all electrons, though each metal had only two or three gases. No larger cell was tried, and no second code has repeated a film.", "lab_check": "Against hydroxyls' measured O 1s shifts in eight crystalline hydroxides and oxyhydroxides, r²SCAN's were 14% (0.16 eV) off on average, mostly too small, which passes our bar of 25%. LAK's and HSE06's were 12% off. In amorphous InGaZnO₄, ZnGa₂O₄ and ZnAl₂O₄, seven separations of O 1s from a metal's line, less the same in that metal's own oxide, were 92% (0.23 eV) off in r²SCAN, which misses that bar, though the sources themselves scatter by 0.1 to 0.3 eV. The shifts of metal–metal bonds in GaSe and InSe had the right sign and were 33% too small, but are too few for a test. No shift at a vacancy or a hydride was checked.", "series": "XPS shifts: added H atoms in amorphous In–Zn oxide (In:Zn = 2:1)", "cell": {"name": "cell 6, site 158", "atoms_with_no_defect": "In48 Zn24 O96", "side_Å": 13.01, "film's_density_g/cm³": 6.48}, "charge": "−1", "hydrogen_is": "H on metal", "atoms_within_4_Å_of_the_defect_or_described_below,_by_their_numbers_in_this_cell,_xyz_in_Å": "H 168: 0.00 0.00 0.00; Zn 51: -0.27 -0.76 -1.46; In 14: 1.52 0.18 1.05; O 143: -1.47 -1.99 -0.32; O 137: 1.40 2.27 0.09; O 152: 0.13 1.22 2.40; In 3: -0.87 2.39 0.97; O 147: 1.16 0.51 -2.41; O 158: -1.34 2.35 -1.06; O 110: 1.14 -1.42 2.32; O 97: 2.63 -1.32 -0.35; O 139: -2.77 1.11 0.89; In 11: 0.55 2.43 -1.88; O 131: -1.88 -0.23 -2.53; In 40: -0.38 -2.77 1.53; Zn 59: 2.92 0.19 -1.52; In 45: -2.94 -1.17 1.00; O 117: -1.66 -1.27 2.67; O 113: 0.54 -2.13 -2.61; In 1: -3.07 1.03 -1.34; Zn 66: -0.30 -0.34 3.56; Zn 69: 1.77 -2.97 -1.31; O 138: 3.44 0.87 1.45", "about_this_form": ["This form came from a search for H on metal, which usually isn't the lowest at this charge: in r²SCAN a hydroxyl beside a metal–metal bond is often lower."], "atoms": [{"line": "O 1s of atom 143", "is": "the most changed O within 4 Å", "neighbours_(and_how_many_O_each_metal_has)": "Zn at 2.06 Å (4 O), In at 2.14 Å (6 O), In at 2.28 Å (6 O), In at 2.28 Å (6 O)", "from_the_defect_Å": 2.49, "in_the_perfect_film": "Zn at 1.91 Å (4 O), In at 2.27 Å (6 O), In at 2.28 Å (6 O), In at 2.33 Å (6 O)", "moved_from_there_Å": 1.56, "initial-state_shift_in_r²SCAN_eV": -0.51, "of_which_the_change_from_the_perfect_film_eV": -0.38, "shift_with_the_hole_eV": {"r²SCAN": -0.71, "LAK": -0.73, "HSE06": -0.74}}, {"line": "Zn 2p of atom 51", "is": "the nearest metal to an H on metal", "neighbours": "O at 1.96, 2.00, 2.06 and 2.14 Å; H at 1.67 Å; nearest metal In at 3.00 Å", "from_the_defect_Å": 1.67, "in_the_perfect_film": "O at 1.91, 1.93, 1.97 and 2.03 Å; nearest metal Zn at 3.08 Å", "moved_from_there_Å": 0.13, "initial-state_shift_in_r²SCAN_eV": -0.16, "of_which_the_change_from_the_perfect_film_eV": 0.14, "shift_with_the_hole_eV": {"r²SCAN": -0.39, "LAK": -0.43, "HSE06": -0.46}}], "other_atoms_within_4_Å": {"columns": "the atom (and its neighbours), its distance from the defect in Å, its initial-state shift in r²SCAN, and the change in that from the perfect film, in eV", "rows": ["In 14 (5 O and 1 H, was 6 O) 1.86 -0.32 0.04", "O 137 (In4) 2.67 -0.30 -0.21", "O 152 (In3Zn) 2.70 -0.36 -0.08", "In 3 (6 O) 2.72 0.26 -0.05", "O 147 (In2Zn2) 2.72 -0.04 -0.12", "O 158 (In3) 2.91 -0.56 -0.38", "O 110 (In2Zn2) 2.95 -0.43 0.14", "O 97 (InZn3) 2.97 -0.05 -0.08", "O 139 (In4, was In3Zn) 3.12 -0.16 -0.16", "In 11 (5 O) 3.12 -0.51 -0.15", "O 131 (In2Zn2) 3.16 -0.16 -0.30", "In 40 (6 O) 3.19 -0.01 0.39", "Zn 59 (4 O) 3.30 0.19 0.03", "In 45 (6 O) 3.32 -0.01 -0.19", "O 117 (In3Zn) 3.39 -0.53 -0.26", "O 113 (InZn3) 3.41 -0.27 0.07", "In 1 (6 O, was 5 O) 3.51 -0.13 -0.28", "Zn 66 (5 O) 3.59 -0.86 -0.10", "Zn 69 (4 O) 3.70 -0.10 0.09", "O 138 (In3) 3.84 -0.08 0.19"]}, "initial-state_shifts_in_r²SCAN_of_the_cell's_96_O": {"mean_change_from_the_perfect_film_of_the_12_within_4_Å_eV": -0.13, "greatest_eV": {"here": 0.63, "at_the_same_sites_in_the_perfect_film": 0.66}, "number_over_+0.8_eV": {"here": 0, "at_the_same_sites_in_the_perfect_film": 0}}, "rough_addition_to_the_shifts_beside_the_defect_if_it_were_alone,_with_no_background_or_free_carriers,_as_a_point_charge_in_the_film's_calculated_static_permittivity_eV": -0.18, "mean_seconds_for_one_hole_on_16_vCPUs,_with_the_last_two_starting_from_r²SCAN's_orbitals": {"the start in PBEsol": 214, "r²SCAN": 365, "LAK": 408, "HSE06": 2102}, "run_times": ["r²SCAN ground state, with core levels and field gradients, in VASP, 2 runs (168 to 169 atoms): 589 to 818 s each on 16 vCPUs (Intel Xeon).", "single points with a core hole in r²SCAN, then LAK, then HSE06, in VASP, 2 runs (169 atoms): 2,853 to 3,329 s each on 16 vCPUs (Intel Xeon).", "LAK ground state, with core levels and field gradients, in VASP (169 atoms): 456 s on 16 vCPUs (AMD EPYC).", "HSE06 ground state, with core levels and field gradients, in VASP (169 atoms): 3,507 s on 16 vCPUs (AMD EPYC)."]}